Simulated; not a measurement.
{"formula": "K2AgGeBr6", "space_group": "P2_1/c", "property": "Bader charges", "method": {"name": "r²SCAN+rVV10, with Bader's analysis of the density", "program": "our DFT code", "known_error": "In our tests on over 100 crystals, our DFT code's and VASP's mean charges of an element differed by 0.01 e in the median, and by about 0.3 e at most, in perchlorates, where our DFT code's match a calculation with all the electrons."}, "notes": ["A Bader charge is not an oxidation state: in a salt it's usually smaller, and in an alloy it also counts how the atoms share the space.", "Our own script averages the atoms' charges, and gives any maximum of the density on a bond between two like atoms of a non-metal or metalloid to those atoms.", "Electrons between the atoms, as in an electride, count as an atom's unless the density has a maximum there."], "caution": "The crystal's structure or ground state is in some doubt; see the notes after the results.", "structure": {"cell": {"a": 7.341, "b": 7.602, "c": 12.816, "beta": 124.69}, "sites": [["K", "4e", 0.2283, 0.0674, 0.75], ["Ag", "2a", 0, 0, 0], ["Ge", "2d", 0.5, 0, 0.5], ["Br", "4e", 0.1698, 0.1976, 0.4625], ["Br", "4e", 0.2704, 0.7099, 0.4658], ["Br", "4e", 0.3275, 0.0053, 0.2547]], "relaxed_in": "r²SCAN+rVV10", "starting_structure": "a calculated one from the Open Quantum Materials Database"}, "values": {"mean_charges_e": {"K": 0.86, "Ag": 0.57, "Ge": 1.13, "Br": -0.57}, "mean_basin_volumes_Å3": {"K": 22.2, "Ag": 18.4, "Ge": 14.6, "Br": 36.1}}, "ground_state": {"method": "r²SCAN+rVV10", "program": "our DFT code", "energy_above_hull_meV_per_atom": 29, "magnetic_order": "none"}, "notes_on_the_results": {"notes": ["The remaining notes are on the crystal's structure and ground state.", "In our runs, under 1% of the halogen-rich crystals that began from a measured structure were metals without moments. So the real crystal may distort, split its valences or take moments, and have a gap, though HSE06 seldom opened one in such a metal's own structure."]}, "run_times": {"this_property": ["Our DFT code, r²SCAN+rVV10 single point with Bader charges (20 atoms, 150 k-points): 33 s on 16 vCPUs (Intel Xeon)."]}}